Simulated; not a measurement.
{"formula": "ZnS", "space_group": "P6_3mc", "property": "point defect", "of": {"defect": "Li on Zn's site"}, "method": {"name": "DD-RSH-CAM supercell at one k-point, with the atoms relaxed from where r²SCAN left them after a search in PBEsol, and corrected for its size, with r²SCAN's changes of energy in a larger supercell of 96 atoms", "program": "VASP 6.6.1, with our DFT code for the band gap and the permittivities, and pydefect 0.10.1 for the correction", "known_error": "Four deep acceptors' levels were 0.4 to 1.2 eV deeper than measured; those tests had no larger supercell and no relaxation in the hybrid."}, "notes": ["Charges from +1 to −1 were calculated, in a supercell of 48 atoms whose images lie 9.8 Å apart. There, at one mean-value k-point, away from Γ, VASP relaxed eleven defect structures with PBEsol, and then, with r²SCAN, the best at each charge that the defect held. A relaxation stops, often at its first step in the second functional, once it is predicted to gain under 4 meV more in the first or 8 meV in the second, and that gain is counted. One that runs out of steps may have up to 50 meV left. The size correction (after Kumagai and Oba) uses a static permittivity of 8.2 to 8.8 by axis.", "This Li has no valence electron left to give once the defect's charge is −1, so at +1 the further holes are on the host's atoms. Only the nearest neighbours are listed, so longer bonds may be left out.", "The remaining notes are on the crystal's structure and ground state.", "The gap in r²SCAN is typically 20 to 30% too narrow, by our tests."], "caution": "Some of these results are doubtful; see the notes after them.", "values": {"host_band_gap_eV": 4.15, "stable_charges": [1, -1], "further_charges_may_be_stable": true, "transition_levels": [{"charges": "+1/-1", "above_valence_band_eV": 0.47, "below_conduction_band_eV": 3.68}]}, "structure": {"cell": {"a": 3.806, "c": 6.245}, "sites": [["Zn", "2b", "1/3", "2/3", 0], ["S", "2b", "1/3", "2/3", 0.3743]], "relaxed_in": "r²SCAN", "starting_structure": "a measured one from the Crystallography Open Database"}, "ground_state": {"method": "r²SCAN", "program": "our DFT code", "energy_above_hull_meV_per_atom": 0, "magnetic_order": "none"}, "notes_on_the_results": {"notes": ["VASP then relaxed the perfect cell and three of the defect's structures in DD-RSH-CAM, on the same lattice. The perfect cell's atoms hardly moved. The valence-band top is the perfect cell's highest level, moved by r²SCAN's step from its k-point to the true top, and the gap of 4.2 eV is DD-RSH-CAM's by our DFT code. DD-RSH-CAM's share of exact exchange falls from 100% at short range to 19% at long range, which is the inverse of the crystal's electronic permittivity, and is half way between at 0.4 Å.", "With r²SCAN, VASP also relaxed the states that are stable or nearly so in a larger supercell, of 96 atoms whose images lie 12.5 Å apart, and corrected them likewise. That changed their energies by +0.06 eV at +1, +0.01 eV at 0 and +0.01 eV at −1. DD-RSH-CAM wasn't run in that cell, and its energies at those charges are given the same changes.", "As the Fermi level rises through the gap, the defect's charge goes from +1 to −1. (+1/−1) lies 0.47 eV above the valence-band top and 3.68 eV below the conduction-band bottom. It takes more than one electron at once (negative U), and there the charge 0 lies 0.10 eV higher.", "Counting from the valence-band top, the study from r²SCAN's energies, in HSE06's gap of 3.4 eV, has (0/−1) at 0.19 eV. That puts (0/−1) 3.25 eV below HSE06's conduction-band bottom. That study's energy at a charge of 0 isn't plain r²SCAN's, whose self-interaction tends to spread a carrier. The trapped hole's energy is taken from its orbital, as calculated in the same structure without that carrier.", "At a charge of −1, it has 4 S at 2.35 Å, where Zn had 4 S at 2.33 Å. At a charge of +1, it has 4 S at 2.21 to 2.33 Å, where Zn had 4 S at 2.33 Å, and lies 0.5 Å off the site, and 2 S atoms have moved 0.9 Å off their sites, and two S have formed a bond of 2.08 Å.", "The defect's own relaxation in DD-RSH-CAM gained 0.31 eV at +1, 0.18 eV at 0 and 0.04 eV at −1.", "The following capture's numbers are only for information, and aren't settled, since one of its two states isn't counted as stable. At a charge of 0 the defect can capture an electron from the conduction-band bottom, which frees 3.78 eV. Its luminescence isn't settled, since a carrier has a wide orbital, which in so small a cell gains too much by exchange with itself, so these numbers are only for information. The atoms then move, by 0.6 amu^½ Å in mass-weighted distance, and give 0.17 eV to phonons, so the emission peaks at 3.62 eV. Of that relaxation, 0.10 eV is the correction for the cell's size, mostly for the ions' polarisation beyond it. The motion and its forces are only those within the cell. They relax too little within the cell for the phonons' energy to be told from noise, but by a classical estimate the band is 0.22 eV wide at half its height at 300 K. As it came, that energy is 41 meV, for a Huang–Rhys factor of 4.1, which is only for information. The two states' parabolas cross 19.3 eV up, which is the classical barrier to capture without light. Any error in DD-RSH-CAM's gap passes into these energies. This capture is at the level (0/−1), 0.37 eV above the valence-band top and 3.78 eV below the conduction-band bottom. That isn't among the levels above, since the state at a charge of 0 misses being stable by 0.10 eV where it comes nearest. In that state, with one unpaired electron and 34% of the atoms' spin on two S, it has 4 S at 2.30 to 2.50 Å, where Zn had 4 S at 2.33 Å.", "No starting structure put a second hole into the first one's distortion, so a state with two may lie lower than any here, which would deepen its level or add one.", "Another form of this crystal is 3 meV per atom lower, so this one may be unstable to a distortion that this supercell can't hold."]}, "run_times": {"this_property": ["Our DFT code, r²SCAN DFPT permittivity and Born charges with their ground state (4 atoms, 245 k-points, further k-points of its own for the field's response): 11 s on 4 vCPUs (Intel Xeon 6975P-C).", "Our DFT code, RPA@r²SCAN dielectric matrix at one q-point with its ground state (4 atoms, 2×2×2 k-mesh, 703 empty bands, 150 eV screening cutoff): 4 s on 4 vCPUs (AMD EPYC).", "Our DFT code, DD-RSH-CAM single point (4 atoms, 144 k-points): 20 s on 16 vCPUs (AMD EPYC).", "Our DFT code, r²SCAN single point (4 atoms, 144 k-points): 4 s on 4 vCPUs (Intel Xeon 6975P-C).", "Our DFT code, HSE06 single point (4 atoms, 144 k-points): 5 s on 16 vCPUs (AMD EPYC).", "Our DFT code, r²SCAN single point with band energies (4 atoms, 320 k-points, bands at 4 k-points): 2 s on 4 vCPUs (AMD EPYC 9R45).", "Our DFT code, r²SCAN DFPT Γ-point phonons, permittivity and Born charges with their ground state (4 atoms, 245 k-points, further k-points of its own for the field's response): 39 s on 4 vCPUs (Intel Xeon Platinum 8488C).", "pydefect, finite-size charge corrections, 20 runs: 2 to 5 s each on 4 vCPUs (AMD EPYC), summing to 55 s.", "Its runs, timed or not, include those on the perfect crystal, and the semilocal search for the defect's structures."]}}